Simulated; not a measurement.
{"series": "Core levels of the products of the adsorption of OHx on bare Ta(110)", "what_changes": "the number of H", "about": "These values are gathered from the members' own records, and the series may have further members that aren't given here. A pair of members is compared in the methods that have both. The methods disagree on it if two put it in opposite orders, each by more than any stated margin, and it's otherwise too close to tell if one is within that margin. Signs are counted likewise. A percentage is null where the mean size is within the margin. Agreement between methods doesn't show that they're right.", "quantities": [{"quantity": "O 1s binding energy from the Fermi level, in eV", "methods_and_checks": ["Plane-wave PAW DFT in VASP 6.6.1, as the difference of total energies with and without a core hole, corrected on a surface for the hole's periodic images. Each functional takes the same structure, which r²SCAN+rVV10 in our DFT code relaxed, mostly from a learned potential's proposal. Each element's binding energies are tied to one measured line, so the functionals' agreement on their size shows little, and it's their changes between members that test them. The runs have a frozen core, and on our test molecules r²SCAN's 2p shifts of Al, Si, P and S were on average 6 to 7% larger than all-electron PySCF's, by up to 0.6 eV, and some metals' were off by as large a share or more. A small shift whose initial- and final-state parts nearly cancel can be off by a larger one. A member with unlike atoms of an element gives the sort that its note names. Unless the quantity names an element, that atom can be of another element from one member to the next, as the one that binds comes first. Outside metals each face has its own zero, its vacuum level, so a change of binding energy between faces includes that of their potentials, and spectra wouldn't show it as it stands. Members can differ in their site and coverage, and their own records have the known errors."], "members": [{"member": "OH", "note": "1s of O, bonded to 3 Ta of the surface", "r²SCAN": 530.53, "RPBE": 530.56, "PBEsol": 530.74}, {"member": "H2O", "note": "1s of O in OH, bonded to H, and to 3 Ta of the surface", "r²SCAN": 532.75, "RPBE": 532.71, "PBEsol": 532.84}], "agreement": {"margin": 0.1, "all methods": {"on_each_member's_sign": {"agree": 2, "disagree": 0}, "on_each_pair's_order": {"agree": 1, "disagree": 0}}, "RPBE against r²SCAN": {"on_each_member's_sign": {"agree": 2, "disagree": 0}, "on_each_pair's_order": {"agree": 1, "disagree": 0}, "mean_difference": -0.005, "mean_absolute_difference_as_percent_of_the_mean_size": 0.0, "mean_absolute_difference_in_changes_between_members_as_percent_of_their_mean_size": 3.2}, "PBEsol against r²SCAN": {"on_each_member's_sign": {"agree": 2, "disagree": 0}, "on_each_pair's_order": {"agree": 1, "disagree": 0}, "mean_difference": 0.15, "mean_absolute_difference_as_percent_of_the_mean_size": 0.0, "mean_absolute_difference_in_changes_between_members_as_percent_of_their_mean_size": 5.4}}}, {"quantity": "shift from the substrate's own line, of a surface atom that the species has changed, in eV", "methods_and_checks": ["Plane-wave PAW DFT in VASP 6.6.1, as the difference of total energies with and without a core hole, corrected on a surface for the hole's periodic images. Each functional takes the same structure, which r²SCAN+rVV10 in our DFT code relaxed, mostly from a learned potential's proposal. Each element's binding energies are tied to one measured line, so the functionals' agreement on their size shows little, and it's their changes between members that test them. The runs have a frozen core, and on our test molecules r²SCAN's 2p shifts of Al, Si, P and S were on average 6 to 7% larger than all-electron PySCF's, by up to 0.6 eV, and some metals' were off by as large a share or more. A small shift whose initial- and final-state parts nearly cancel can be off by a larger one. A member with unlike atoms of an element gives the sort that its note names. Unless the quantity names an element, that atom can be of another element from one member to the next, as the one that binds comes first. Outside metals each face has its own zero, its vacuum level, so a change of binding energy between faces includes that of their potentials, and spectra wouldn't show it as it stands. Members can differ in their site and coverage, and their own records have the known errors."], "members": [{"member": "OH", "note": "4f7/2 of surface Ta bonded to 10 Ta, and to O of the species", "r²SCAN": 0.73, "RPBE": 0.67, "PBEsol": 0.66}, {"member": "H2O", "note": "4f7/2 of surface Ta bonded to 10 Ta, and to O of the species", "r²SCAN": 0.5, "RPBE": 0.46, "PBEsol": 0.47}], "agreement": {"margin": 0.1, "all methods": {"on_each_member's_sign": {"agree": 2, "disagree": 0}, "on_each_pair's_order": {"agree": 1, "disagree": 0}}, "RPBE against r²SCAN": {"on_each_member's_sign": {"agree": 2, "disagree": 0}, "on_each_pair's_order": {"agree": 1, "disagree": 0}, "mean_difference": -0.05, "mean_absolute_difference_as_percent_of_the_mean_size": 8.1, "mean_absolute_difference_in_changes_between_members_as_percent_of_their_mean_size": 8.7}, "PBEsol against r²SCAN": {"on_each_member's_sign": {"agree": 2, "disagree": 0}, "on_each_pair's_order": {"agree": 1, "disagree": 0}, "mean_difference": -0.05, "mean_absolute_difference_as_percent_of_the_mean_size": 8.1, "mean_absolute_difference_in_changes_between_members_as_percent_of_their_mean_size": 17.4}}}]}